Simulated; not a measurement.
{"formula": "SrAuZn3", "space_group": "I4mm", "property": "surface energy and work function", "of": {"face": "(0 0 1)", "terminations": ["half a plane of Zn, with 2 Zn at 1.37 Å beneath it as cut", "half a plane of Zn, with Sr at 1.35 Å beneath it as cut"]}, "method": {"name": "r²SCAN on a slab", "program": "dft", "known_error": "In our r²SCAN tests, work functions were 0.2 eV too low on average and up to 0.7 (37 faces of 16 crystals), and five elements' mean surface energies within 21% of measurement; compounds' are untested."}, "notes": ["The surface stress is rough: in our test on one face of a metal, it went from 0.8 to 1.9 N/m with the mesh and the thickness.", "The cut leaves half of one plane on each side, and a face that ends in a whole plane can have very different values.", "The cut breaks 32.0 Sr–Zn (3.35 to 3.48 Å), 10.7 Zn–Zn (2.57 Å) and 2.7 Au–Zn (2.61 Å) bonds per nm², for the two new faces together.", "The slab's two sides differ, so its energy and stress are their means, and any pair of numbers is in the order of the terminations.", "The slab is bare and stoichiometric. A learned potential (PET-OMat) chose its cut and starting positions, from which r²SCAN relaxed it, with its middle held. A reconstruction may have been missed, and no other thickness was tried.", "The values leave out spin–orbit coupling."], "structure": {"cell": {"a": 4.332, "c": 10.983}, "sites": [["Sr", "2a", 0, 0, 0], ["Au", "2a", 0, 0, 0.3855], ["Zn", "2a", 0, 0, 0.6227], ["Zn", "4b", 0, 0.5, 0.2479]], "relaxed_in": "r²SCAN", "starting_structure": "a calculated one from the Alexandria database", "slab": {"atoms": 30, "thickness_A": 16.5, "surface_cell": {"a": 6.13, "b": 6.13, "gamma": 90.0}}}, "values": {"mean_surface_energy_J_per_m2": 0.95, "work_function_eV": [4.01, 3.53], "mean_tensile_surface_stress_averaged_over_directions_N_per_m": 0.0, "outer_atoms_move_out_from_slab_middle_A": [{"Zn": -0.66}, {"Zn": 0.05}]}, "ground_state": {"method": "r²SCAN", "program": "dft", "energy_above_hull_meV_per_atom": 33, "magnetic_order": "none"}, "notes_on_the_results": {"notes": ["Another cut of this face gives 0.97 J/m², as the mean of its two sides."]}, "run_times": {"this_property": ["The learned potential PET-OMat, first guess at the structure, which DFT may not use (5 atoms): 9 s on 4 vCPUs (Intel Xeon).", "The learned potential PET-OMat, screening and relaxations of candidate slabs, 3 runs (at most 112 atoms): from 45 s (1 face) to 3.6 min (13 faces) on 16 vCPUs, summing to 5.1 min.", "r²SCAN relaxation in a fixed cell (30 atoms, 36 k-points, cell with vacuum, 5 steps): 2.3 min on 4 vCPUs (Intel Xeon 6975P-C).", "r²SCAN relaxation in a fixed cell, 4 runs (cell with vacuum): from 17 s (15 atoms, 81 k-points, 4 steps) to 2.0 min (40 atoms, 36 k-points, 4 steps) on 16 vCPUs (Intel Xeon), summing to 4.4 min.", "r²SCAN single point, 5 runs: from 73 s (5 atoms, 2,028 k-points) to 6.0 min (30 atoms, 81 k-points, cell with vacuum) on 4 vCPUs (Intel Xeon), summing to 13 min.", "r²SCAN single point, 5 runs: from 43 s (10 atoms, 972 k-points) to 71 s (20 atoms, 169 k-points, cell with vacuum) on 16 vCPUs, summing to 4.6 min.", "Together these used 4.8 vCPU-hours.", "These runs were for 5 cuts of its faces together."]}}